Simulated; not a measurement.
{"formula": "MgZr5Ru6", "space_group": "Immm", "property": "plasma frequency and Fermi velocity", "method": {"name": "r²SCAN", "program": "The DFT code and BoltzTraP2 26.3.1", "known_error": "In our tests on 28 metals, its plasma frequencies missed the measured ones by 13% in the median and were mostly too high, most of all in the magnets Fe and FeSn, at 1.7 and 2.6 times the measured."}, "notes": ["BoltzTraP2 interpolated the bands from 438 irreducible k-points. The sums over the Fermi surface are at 300 K, without spin–orbit coupling. The plasma frequency is Drude's, unscreened. All electrons are taken to have one mean free path λ, which isn't calculated. Correlations that make electrons heavier are left out."], "values": {"plasma_frequency_eV": 4.61, "rms_fermi_velocity_1e5_m_per_s": 6.54, "resistivity_times_mean_free_path_1e-16_ohm_m2": 16.0, "lowest_plasma_frequency_eV": 4.22, "highest_plasma_frequency_eV": 5.04, "resistivity_times_mean_free_path_along_best_axis_1e-16_ohm_m2": 13.1, "resistivity_times_mean_free_path_along_worst_axis_1e-16_ohm_m2": 19.2}, "structure": {"cell": {"a": 4.572, "b": 6.485, "c": 13.678}, "sites": [["Mg", "2a", 0, 0, 0], ["Zr", "2d", 0.5, 0, 0.5], ["Zr", "4i", 0, 0, 0.3314], ["Zr", "4j", 0.5, 0, 0.1584], ["Ru", "4h", 0, 0.2422, 0.5], ["Ru", "8l", 0, 0.2532, 0.1687]], "relaxed_in": "r²SCAN", "starting_structure": "a calculated one from the Alexandria database"}, "ground_state": {"method": "r²SCAN", "program": "dft", "energy_above_hull_meV_per_atom": 0, "magnetic_order": "none"}, "notes_on_the_results": {"notes": ["The plasma frequency is 5.04 eV along b, 4.53 along c and 4.22 along a, with a root mean square of 4.61. On their own k-mesh, these sums have 0.32 states per eV and atom at the Fermi level.", "The resistivity times λ is 13.1 × 10⁻¹⁶ Ω m² along b, 16.7 along c and 19.2 along a, with a harmonic mean of 16.0."]}, "run_times": {"this_property": ["r²SCAN single point with band energies, 5 runs (12 atoms, 240 k-points): from 9 s (bands at 66 k-points) to 24 s (bands at 320 k-points) on 16 vCPUs (AMD EPYC), summing to 90 s.", "BoltzTraP2, band interpolation and Boltzmann transport, 3 runs (12 atoms, 6 bands): from 6 s (66 irreducible k-points) to 9 s (438 irreducible k-points) on 4 vCPUs (AMD EPYC), summing to 23 s.", "Together these used 26 vCPU-minutes."]}}